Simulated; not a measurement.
{"series": "The B–Ni system: Hall coefficients", "what_changes": "the structure, and the share of Ni where the formulas differ", "about": "These values are gathered from the members' own records, and the series may have further members that aren't given here. A pair of members is compared in the methods that have both. The methods disagree on it if two put it in opposite orders, each by more than any stated margin, and it's otherwise too close to tell if one is within that margin. Signs are counted likewise. A percentage is null where the mean size is within the margin. Agreement between methods doesn't show that they're right.", "quantities": [{"quantity": "the mean weak-field Hall coefficient at 295 K, for equal mean free paths, in 1e-10 m³/C", "methods_and_checks": ["Plane-wave PAW DFT, on perfect crystals at zero pressure, some of which may really be disordered, or stable only at another pressure or temperature. The main method is r²SCAN. Every method takes the main one's 0 K lattice. The transport is semiclassical, and the scattering isn't calculated: all states are assumed to have equal paths. The mean is a third of the Hall tensor's trace, and is negative for electrons. Our Hall coefficients missed their lab check, which was fixed beforehand for equal paths. In 15 nonmagnetic compounds at room temperature, two of them silicides and none an aluminide, the main method's differed from the measured ones by a median 59%, with one sign wrong, and 5 of 14 elements' signs were wrong too. For equal times the compounds' differed by 57%, with no sign wrong. With the phonons' own scattering they differed by 39%, with no sign wrong, in the 14 that gave a value. Most of the measurements are of films or were read off figures, and three doubtful ones were left out. Other studies of three of our worst misses, which we looked for only afterwards, differ from those used by up to tenfold and lie nearer to ours, so these figures may overstate our errors up to twofold."], "members": [{"member": "NiB (Cmcm)", "note": "In HSE06 the program warned of a possible lower state, with a gap or unpaired spins, though true metals can get that warning too. None was searched for.", "r²SCAN": 1.53, "PBEsol": 1.59, "LAK": 1.5, "HSE06": 1.27}, {"member": "Ni4B3 (C2/c)", "note": "In HSE06 the program warned of a possible lower state, with a gap or unpaired spins, though true metals can get that warning too. None was searched for. For a field along at least one axis, the Hall coefficient's sign depends on the scattering. In r²SCAN its bands' parts of the mean Hall coefficient for equal paths nearly cancel, so unequal scattering could change even its sign.", "r²SCAN": 1.16, "PBEsol": 1.17, "LAK": 1.08, "HSE06": 1.18}, {"member": "Ni2B (I4/mcm)", "note": "In HSE06 the program warned of a possible lower state, with a gap or unpaired spins, though true metals can get that warning too. None was searched for.", "r²SCAN": 0.441, "PBEsol": 0.419, "LAK": 0.458, "HSE06": 0.301}, {"member": "Ni3B (Pnma)", "note": "In HSE06 the program warned of a possible lower state, with a gap or unpaired spins, though true metals can get that warning too. None was searched for. In r²SCAN its bands' parts of the mean Hall coefficient for equal paths nearly cancel, so unequal scattering could change even its sign.", "r²SCAN": -0.67, "PBEsol": -0.696, "LAK": -0.725, "HSE06": -0.839}], "agreement": {"margin": 0.05, "all methods": {"on_each_member's_sign": {"agree": 4, "disagree": 0}, "on_each_pair's_order": {"agree": 6, "disagree": 0}}, "PBEsol against r²SCAN": {"on_each_member's_sign": {"agree": 4, "disagree": 0}, "on_each_pair's_order": {"agree": 6, "disagree": 0}, "mean_difference": 0.0055, "mean_absolute_difference_as_percent_of_the_mean_size": 3.1, "mean_absolute_difference_in_changes_between_members_as_percent_of_their_mean_size": 4.0}, "LAK against r²SCAN": {"on_each_member's_sign": {"agree": 4, "disagree": 0}, "on_each_pair's_order": {"agree": 6, "disagree": 0}, "mean_difference": -0.037, "mean_absolute_difference_as_percent_of_the_mean_size": 4.8, "mean_absolute_difference_in_changes_between_members_as_percent_of_their_mean_size": 4.3}, "HSE06 against r²SCAN": {"on_each_member's_sign": {"agree": 4, "disagree": 0}, "on_each_pair's_order": {"agree": 6, "disagree": 0}, "mean_difference": -0.137, "mean_absolute_difference_as_percent_of_the_mean_size": 15.5, "mean_absolute_difference_in_changes_between_members_as_percent_of_their_mean_size": 11.9}}}, {"quantity": "the mean weak-field Hall coefficient at 295 K, for equal relaxation times, in 1e-10 m³/C", "methods_and_checks": ["Plane-wave PAW DFT, on perfect crystals at zero pressure, some of which may really be disordered, or stable only at another pressure or temperature. The main method is r²SCAN. Every method takes the main one's 0 K lattice. The transport is semiclassical, and the scattering isn't calculated: all states are assumed to have equal times. The mean is a third of the Hall tensor's trace, and is negative for electrons. Our Hall coefficients missed their lab check, which was fixed beforehand for equal paths. In 15 nonmagnetic compounds at room temperature, two of them silicides and none an aluminide, the main method's differed from the measured ones by a median 59%, with one sign wrong, and 5 of 14 elements' signs were wrong too. For equal times the compounds' differed by 57%, with no sign wrong. With the phonons' own scattering they differed by 39%, with no sign wrong, in the 14 that gave a value. Most of the measurements are of films or were read off figures, and three doubtful ones were left out. Other studies of three of our worst misses, which we looked for only afterwards, differ from those used by up to tenfold and lie nearer to ours, so these figures may overstate our errors up to twofold."], "members": [{"member": "NiB (Cmcm)", "note": "In HSE06 the program warned of a possible lower state, with a gap or unpaired spins, though true metals can get that warning too. None was searched for.", "r²SCAN": 1.79, "PBEsol": 1.88, "LAK": 1.76, "HSE06": 1.43}, {"member": "Ni4B3 (C2/c)", "note": "In HSE06 the program warned of a possible lower state, with a gap or unpaired spins, though true metals can get that warning too. None was searched for. For a field along at least one axis, the Hall coefficient's sign depends on the scattering. In r²SCAN its bands' parts of the mean Hall coefficient for equal paths nearly cancel, so unequal scattering could change even its sign.", "r²SCAN": 0.664, "PBEsol": 0.76, "LAK": 0.486, "HSE06": 0.472}, {"member": "Ni2B (I4/mcm)", "note": "In HSE06 the program warned of a possible lower state, with a gap or unpaired spins, though true metals can get that warning too. None was searched for.", "r²SCAN": 0.597, "PBEsol": 0.585, "LAK": 0.65, "HSE06": 0.266}, {"member": "Ni3B (Pnma)", "note": "In HSE06 the program warned of a possible lower state, with a gap or unpaired spins, though true metals can get that warning too. None was searched for. In r²SCAN its bands' parts of the mean Hall coefficient for equal paths nearly cancel, so unequal scattering could change even its sign.", "r²SCAN": -0.746, "PBEsol": -0.741, "LAK": -0.754, "HSE06": -0.8}], "agreement": {"margin": 0.05, "all methods": {"on_each_member's_sign": {"agree": 4, "disagree": 0}, "on_each_pair's_order": {"agree": 5, "disagree": 1}}, "PBEsol against r²SCAN": {"on_each_member's_sign": {"agree": 4, "disagree": 0}, "on_each_pair's_order": {"agree": 6, "disagree": 0}, "mean_difference": 0.0447, "mean_absolute_difference_as_percent_of_the_mean_size": 5.3, "mean_absolute_difference_in_changes_between_members_as_percent_of_their_mean_size": 5.3}, "LAK against r²SCAN": {"on_each_member's_sign": {"agree": 4, "disagree": 0}, "on_each_pair's_order": {"agree": 5, "disagree": 1}, "mean_difference": -0.0408, "mean_absolute_difference_as_percent_of_the_mean_size": 7.1, "mean_absolute_difference_in_changes_between_members_as_percent_of_their_mean_size": 9.3}, "HSE06 against r²SCAN": {"on_each_member's_sign": {"agree": 4, "disagree": 0}, "on_each_pair's_order": {"agree": 6, "disagree": 0}, "mean_difference": -0.234, "mean_absolute_difference_as_percent_of_the_mean_size": 24.7, "mean_absolute_difference_in_changes_between_members_as_percent_of_their_mean_size": 13.8}}}, {"quantity": "the mean weak-field Hall coefficient at 295 K, for the phonons' own scattering, in 1e-10 m³/C", "methods_and_checks": ["Plane-wave PAW DFT, on perfect crystals at zero pressure, some of which may really be disordered, or stable only at another pressure or temperature. The main method is r²SCAN. The linearised Boltzmann equation was solved at 295 K, at each functional's own 0 K lattice and without spin–orbit coupling, with harmonic phonons and their couplings from density-functional perturbation theory. It leaves out thermal expansion, anharmonicity, defects and all other scattering. The mean is a third of the Hall tensor's trace, and is negative for electrons. Our Hall coefficients missed their lab check, which was fixed beforehand for equal paths. In 15 nonmagnetic compounds at room temperature, two of them silicides and none an aluminide, the main method's differed from the measured ones by a median 59%, with one sign wrong, and 5 of 14 elements' signs were wrong too. For equal times the compounds' differed by 57%, with no sign wrong. With the phonons' own scattering they differed by 39%, with no sign wrong, in the 14 that gave a value. Most of the measurements are of films or were read off figures, and three doubtful ones were left out. Other studies of three of our worst misses, which we looked for only afterwards, differ from those used by up to tenfold and lie nearer to ours, so these figures may overstate our errors up to twofold."], "members": [{"member": "NiB (Cmcm)", "note": "In HSE06 the program warned of a possible lower state, with a gap or unpaired spins, though true metals can get that warning too. None was searched for.", "r²SCAN": 2.17, "PBEsol": 2.17, "RPBE": 2.15}, {"member": "Ni2B (I4/mcm)", "note": "In HSE06 the program warned of a possible lower state, with a gap or unpaired spins, though true metals can get that warning too. None was searched for.", "r²SCAN": 0.478}]}, {"quantity": "the transverse magnetoresistance at 295 K, in 10 T and for a path of 10 nm, in %", "methods_and_checks": ["Plane-wave PAW DFT, on perfect crystals at zero pressure, some of which may really be disordered, or stable only at another pressure or temperature. The main method is r²SCAN. Every method takes the main one's 0 K lattice. The transport is semiclassical, and the scattering isn't calculated: all states are assumed to have equal paths. It's a mean over three axes at right angles, and has no lab check."], "members": [{"member": "NiB (Cmcm)", "note": "In HSE06 the program warned of a possible lower state, with a gap or unpaired spins, though true metals can get that warning too. None was searched for.", "r²SCAN": 0.69, "PBEsol": 0.77, "LAK": 0.72, "HSE06": 0.66}, {"member": "Ni4B3 (C2/c)", "note": "In HSE06 the program warned of a possible lower state, with a gap or unpaired spins, though true metals can get that warning too. None was searched for.", "r²SCAN": 1.9, "PBEsol": 1.9, "LAK": 1.9, "HSE06": 2.0}, {"member": "Ni2B (I4/mcm)", "note": "In HSE06 the program warned of a possible lower state, with a gap or unpaired spins, though true metals can get that warning too. None was searched for.", "r²SCAN": 0.61, "PBEsol": 0.63, "LAK": 0.6, "HSE06": 0.59}, {"member": "Ni3B (Pnma)", "note": "In HSE06 the program warned of a possible lower state, with a gap or unpaired spins, though true metals can get that warning too. None was searched for.", "r²SCAN": 2.0, "PBEsol": 2.0, "LAK": 2.0, "HSE06": 2.2}], "agreement": {"margin": 0.01, "all methods": {"on_each_member's_sign": {"agree": 4, "disagree": 0}, "on_each_pair's_order": {"agree": 6, "disagree": 0}}, "PBEsol against r²SCAN": {"on_each_member's_sign": {"agree": 4, "disagree": 0}, "on_each_pair's_order": {"agree": 6, "disagree": 0}, "mean_difference": 0.025, "mean_absolute_difference_as_percent_of_the_mean_size": 1.9, "mean_absolute_difference_in_changes_between_members_as_percent_of_their_mean_size": 4.8}, "LAK against r²SCAN": {"on_each_member's_sign": {"agree": 4, "disagree": 0}, "on_each_pair's_order": {"agree": 6, "disagree": 0}, "mean_difference": 0.005, "mean_absolute_difference_as_percent_of_the_mean_size": 0.8, "mean_absolute_difference_in_changes_between_members_as_percent_of_their_mean_size": 2.2}, "HSE06 against r²SCAN": {"on_each_member's_sign": {"agree": 4, "disagree": 0}, "on_each_pair's_order": {"agree": 6, "disagree": 0}, "mean_difference": 0.0625, "mean_absolute_difference_as_percent_of_the_mean_size": 6.7, "mean_absolute_difference_in_changes_between_members_as_percent_of_their_mean_size": 15.1}}}]}